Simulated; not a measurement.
{"formula": "BaCr(PO4)2", "space_group": "C2/m", "property": "surface energy and band edges", "of": {"face": "(0 0 1)", "termination": "half a plane of Ba, with O at 0.91 Å beneath it as cut"}, "method": {"name": "r²SCAN on a slab, with HSE06 for the band edges that are marked so", "program": "dft", "known_error": "Magnets with a gap are untested, and on ten faces of other crystals ionisation energies were on average 0.8 eV too low in r²SCAN and 0.4 eV off in HSE06, and up to 1.7 and 1.1 too low."}, "notes": ["The slab was started in the crystal's magnetic order, and no other was tried at the face.", "The moments are sizes, for each element's outermost atoms, however deep those lie. Each is within a sphere whose radius is about 0.4 of its atom's shortest bond, so a change in that bond at the face changes the value by that alone.", "The cut leaves half of one plane on each side, and a face that ends in a whole plane can have very different values.", "The cut breaks 24.3 Ba–O (2.77 to 3.06 Å) bonds per nm², for the two new faces together.", "The slab's atoms weren't shaken in DFT, so any distortion that orders the orbitals at the face may have been missed. In our tests with a U on six faces whose ions have a choice of orbitals, shaking lowered two surface energies, by 12 and 23%.", "The slab is bare and stoichiometric. A learned potential (PET-OMat) chose its cut and starting positions, from which r²SCAN relaxed it, with its middle held. A reconstruction may have been missed.", "The remaining notes are on the crystal's structure and ground state.", "r²SCAN can choose the wrong magnetic order, or give one to a crystal that really has none."], "caution": "Some of these results are doubtful; see the notes after them.", "values": {"surface_energy_J_per_m2": 0.84, "ionisation_energy_eV": 3.72, "electron_affinity_eV": 3.24, "ionisation_energy_hse06_eV": 5.03, "electron_affinity_hse06_eV": 2.9, "gap_at_face_eV": 0.48, "tensile_surface_stress_averaged_over_directions_N_per_m": -0.7, "outer_atoms_move_out_from_slab_middle_A": {"Ba": -0.37}, "moment_within_spheres_of_topmost_atoms_μB": {"Cr": 1.71}, "their_moment_within_spheres_in_the_crystal_μB": {"Cr": 1.7}}, "structure": {"cell": {"a": 7.972, "b": 5.168, "c": 7.735, "beta": 95.6}, "sites": [["Ba", "2a", 0, 0, 0], ["Cr", "2c", 0, 0, 0.5], ["P", "4i", 0.3726, 0, 0.7007], ["O", "4i", 0.2296, 0, 0.5506], ["O", "4i", 0.3167, 0, 0.8822], ["O", "8j", 0.0195, 0.2556, 0.3206]], "relaxed_in": "r²SCAN", "starting_structure": "a calculated one, made by putting other elements into a structure from the Materials Project or the Crystallography Open Database and relaxing it with the learned potential PET-OMat", "slab": {"atoms": 144, "thickness_A": 23.1, "surface_cell": {"a": 9.52, "b": 9.49, "gamma": 114.1}}}, "ground_state": {"method": "r²SCAN", "program": "dft", "energy_above_hull_meV_per_atom": 0, "magnetic_order": "antiferromagnetic", "kind_of_order_is_decided_in_this_method": false}, "notes_on_the_results": {"notes": ["In r²SCAN+U (U = 1 eV on Cr) the crystal has a gap of 0.18 eV. Here it's relaxed and cut without the U, which our slabs keep only for closed shells, or for magnets with a clear gap. The slab's d or f electrons may still have settled in other orbitals than the crystal's, which isn't checked directly.", "The remaining notes are on the crystal's structure and ground state.", "The magnetic order is undecided, since the lowest states are too close to rank with confidence.", "The gap depends on the order: in r²SCAN and on the same k-points, another state, with a net moment of 2.0 μB per formula unit, has no gap.", "In its magnetic order, a distortion strains the crystal by up to 0.2% and shifts atoms by up to 0.01 Å, which is averaged out in the structure that is given.", "Without a U, the gap in r²SCAN of a compound with moments on an open d shell can be several times too narrow."]}, "run_times": {"this_property": ["The learned potential PET-OMat, first guess at the structure, which DFT may not use (24 atoms): 9 s on 4 vCPUs (Intel Xeon).", "The learned potential PET-OMat, screening and relaxations of candidate slabs, 4 runs: from 2.1 min (at most 96 atoms, 1 face) to 10 min (at most 96 atoms, 11 faces) on 16 vCPUs (AMD EPYC), summing to 20 min.", "r²SCAN relaxation in a fixed cell, 6 runs (spin-polarised, cell with vacuum): from 2.6 min (96 atoms, 9 k-points, 6 steps) to 8.8 min (144 atoms, 9 k-points, 7 steps) on 16 vCPUs, summing to 24 min.", "r²SCAN single point, 12 runs (spin-polarised): from 19 s (24 atoms, 108 k-points) to 6.8 min (120 atoms, 16 k-points, cell with vacuum) on 16 vCPUs, summing to 26 min.", "r²SCAN single point with band energies, 5 runs (spin-polarised): from 14 s (24 atoms, 32 k-points, bands at 1 k-point) to 8.1 min (144 atoms, 9 k-points, bands at 14 k-points, cell with vacuum) on 16 vCPUs (Intel Xeon), summing to 22 min.", "HSE06 single point with band energies (24 atoms, 32 k-points, bands at 3 k-points, spin-polarised): 1.7 min on 16 vCPUs (Intel Xeon).", "HSE06 single point, 3 runs (4 k-points, spin-polarised, cell with vacuum): from 5.6 min (72 atoms) to 24 min (96 atoms) on 16 vCPUs (Intel Xeon), summing to 47 min.", "Together these used 38 vCPU-hours.", "These runs were for 3 cuts of its faces together."]}}